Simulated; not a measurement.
{"reaction": "[In(H₂O)₆]³⁺ + C₃H₆NO₂⁻ ⇌ [In(C₃H₇NO₂)(OH)(H₂O)₄]²⁺ + H₂O", "what": "Binding of C₃H₆NO₂⁻, to give In(III) with 1 × L-alaninate, at a net charge of +2", "ligand": {"name": "L-alaninate", "as_a_neutral_molecule": "C₃H₇NO₂", "SMILES_without_its_movable_protons,_and_with_its_donors_numbered": "[NH2:1][C@@H](C)C([O-:2])=[O:3]"}, "about": "An equilibrium in water at 25 °C and infinite dilution, of the sort that decides what wet etches, cleans and polishes dissolve and keep in solution. A complex here has one central atom, and is given in its lowest form found, with whatever number of bound waters that has. Ions and ligands are crossed to fill series, so many of these species would really precipitate, polymerise or react further, or form too slowly to be seen, and none of that is considered.", "series": ["Binding of C₃H₆NO₂⁻, to give M(III) with 1 × L-alaninate, at a net charge of +2", "Binding of L, with a charge of −1, to give In(III) with 1 × L, at a net charge of +2", "Binding of C₃H₆NO₂⁻, to give In(III) with n × L-alaninate, at a net charge of +3 − n"], "method": {"solvent": "There are two models of the water, both inside a continuum. The fuller one gives each solute 12 explicit outer waters, beyond any that are bound to its centre. The other has no outer waters. The continuum has no hydrogen bonds, and hydrates small or highly charged ions too weakly, so without outer waters a reaction that neutralises charge is often too favourable by many powers of ten.", "structures": "The learned potential OrbMol-v2, with a cheap continuum and corrections from DFT, searched the number of bound waters, the donors, the protons' places, the shape and the conformation. The lowest forms were then relaxed in B3LYP-D4 by PySCF, in C-PCM water with SMD's radii, with def2-SVP on H to F, def2-TZVP on heavier atoms (less the main groups' f functions), and diffuse functions on N, chalcogens and halogens. They were ranked by their free energy in ωB97M-V, the main method, less 8 kJ/mol for each bound water, which is our estimate of its gain from outer waters. The lowest was given outer waters, as were any close second and any likely form with one or two more bound waters, which may last only among outer ones. The lowest of those was then taken, by that method and the potential's vibrations, or by DFT's own where those were in doubt. It's used in every method. The model with no outer waters uses the form from which that cluster was begun, which needn't be its own lowest. Except under its clusters, a species is described below as it is with no outer waters.", "outer_waters": "The learned potential searched about 250 arrangements of the outer waters on that form, and B3LYP-D4 relaxed the whole of the likeliest cluster in which the solute keeps its protons and ligands. Its vibrations are from one-sided differences of DFT's forces, less the potential's estimate of their anharmonic error. A solute X has the chemical potential of X(H₂O)₁₂, less that of (H₂O)₁₂ at a twelfth of the liquid's concentration. One minimum so stands for the liquid's many arrangements. Bound waters may come off as it relaxes, which leaves more than 12 outer ones, and those further ones are subtracted at water's own chemical potential. The solute's conformation isn't searched again among the waters, so it may keep an inner hydrogen bond that they would really open. A free ligand, or an ion with only water's ligands, usually has the mean of two or three independent searches. Any CCSD(T) value with outer waters is ωB97M-V's, plus what CCSD(T) changes in the reaction without them, in which each proton is for this counted as H₃O⁺ less H₂O. There is none if a species has another form among the waters.", "free_energies": "All methods share the terms for nuclear motion: a rigid rotor with B3LYP-D4's unscaled harmonic vibrations, from differences of its forces, with Grimme's free-rotor entropy for modes under about 100 cm⁻¹. Small imaginary wavenumbers, which waters' nearly free turns often give, count as real. The terms include the spin's multiplicity and the symmetry number, which for a complex and its clusters is that of its donors on the nearest ideal polyhedron, halved if it's chiral and its ligand isn't. A linear complex has the whole molecule's, if that is larger. Other forms, conformers and orbital degeneracy aren't counted. Solutes are at 1 mol/L, and water is the pure liquid.", "energies": "Final energies are single points by PySCF, in the def2-TZVPD basis with density fitting, in SMD's continuum of water at 25 °C, with SMD18's radii for Br and I and at least 2 Å for each metal. Elements past Kr have def2's scalar-relativistic core potentials, and there is no other relativity, no spin–orbit coupling and no counterpoise correction. The second continuum is C-PCM, with 1.2 times the van der Waals radii (1.32 Å for H, and at least 2.4 Å for metals) and no surface tensions. The values in a vacuum are on the same structures. There most ions with two or more negative charges don't bind their last electrons, which only the basis holds in. CCSD(T) is a composite estimate of its basis limit in a vacuum, with ωB97M-V's solvation energy added: Hartree–Fock in quadruple zeta, MP2's correlation extrapolated from triple and quadruple zeta (both by PySCF), and Psi4's DLPNO-CCSD(T) less its local MP2 in triple zeta, with its normal cut-offs, but for a tight one on pairs and looser ones on triples. The bases are jun-cc-pV(n+d)Z for H, B to F and Al to Cl, cc-pwCVnZ for the d block, and aug-cc-pwCVnZ less its highest diffuse shell for the heavier p block, with core potentials from Cu on. The d block's outer cores and the heavier p block's d shells are correlated, and other cores are frozen. On 14 small reactions of ours, the local approximation was 0.014 eV (0.6% of their mean size) from canonical CCSD(T) on average, and at most 0.04 eV (3%), and bound every complex a little too weakly.", "water": "With outer waters, a water molecule's chemical potential is the step from (H₂O)₁₂ to (H₂O)₁₃, by the means of about 16 searches of each. Without them, it's that of one molecule in the continuum, at 55.34 mol/L.", "properties": "Charges, spins and Wiberg's bond orders are of ωB97M-V's orbitals in SMD, in intrinsic atomic orbitals that are built on the free atoms' Hartree–Fock orbitals. The frontier levels are that calculation's too, where the lowest empty one is often a diffuse state, and the dipole is about the centre of mass.", "tests": "Of 464 species that were searched again with twice the starts, 13 came out over 14 kJ/mol lower with outer waters, which is 2.5 powers of ten in a constant, and 13 as much higher. The largest fall was 25 kJ/mol. Of 925 searches of outer waters on ions that had several, 1 ended over 25 kJ/mol above their middle one, or the lower of two. Such a stray is left out, but wouldn't be noticed in a complex with a ligand, which nearly always has only one. In 189 reactions with no outer waters, ωB97M-V/def2-QZVPPD was 2.9 kJ/mol from the main method on average (4.2% of their free energies' mean size). In 189 reactions with no outer waters, ωB97M-V by Psi4 was 0.9 kJ/mol from the main method on average (1.3% of their free energies' mean size).", "runs": "The runs below include those on rival forms, whose warnings needn't apply to the forms that are used."}, "doubts": ["Some of these results are doubtful; see the notes after them."], "results": [{"model": "with 12 outer waters", "equation": "[In(H₂O)₆]³⁺ + C₃H₆NO₂⁻ ⇌ [In(C₃H₇NO₂)(OH)(H₂O)₄]²⁺ + H₂O", "known_error": "Against 553 binding constants that were measured, or follow from measured constants, ωB97M-V's values with 12 outer waters were 2.5 powers of ten off on average (50% of their mean size), with a mean error of +1.8. The other methods' average misses were: PBE0-D3(BJ) 3.3, r²SCAN-D4 2.9, CCSD(T) 2.5 (on 131). Between like-charged cases that differ only in the ion or the ligand, the 2741 changes were off by 67% of their measured mean size, and 92% of the 1754 of a power of ten or more had the right sign. Within one oxidation state, the 2708 changes were off by 67% of their measured mean size, and 92% of the 1736 of a power of ten or more had the right sign. The check of ωB97M-V, whose marks were 2 powers of ten, 50% and 85%, was missed. For the 172 with a ligand that we class, like this one, as binding by two donors, the mean error was +2.3, with a standard deviation of 1.8. For the 51 with this case's charges, the mean error was +0.3, with a standard deviation of 2.1. For the 17 with this ion, the mean error was +0.4, with a standard deviation of 2.4. For the 2 with this ligand, the mean error was +3.1.", "scatter": "Independent searches of one solute's outer waters scatter by about 6 kJ/mol, which here is a standard deviation of about 1.4 in the value.", "log₁₀ K of binding": {"ωB97M-V": 9.3, "PBE0-D3(BJ)": 9.3, "r²SCAN-D4": 9.4, "CCSD(T)": 10.8}, "agreement": "The 4 methods agree in sign, and span 1.5, or 16% of ωB97M-V's value. They share the structures and the model of the water, whose errors aren't in that spread."}, {"model": "with no outer waters", "equation": "[In(H₂O)₆]³⁺ + C₃H₆NO₂⁻ ⇌ [In(C₃H₇NO₂)(OH)(H₂O)₄]²⁺ + H₂O", "known_error": "Against 553 binding constants that were measured, or follow from measured constants, ωB97M-V's values with no outer waters were 9.3 powers of ten off on average (185% of their mean size), with a mean error of +9.3. The other methods' average misses were: PBE0-D3(BJ) 10.0, r²SCAN-D4 10.1, LC-ωPBE-D3(BJ) 10.4, CCSD(T) 9.1 (on 188). Between like-charged cases that differ only in the ion or the ligand, the 2741 changes were off by 121% of their measured mean size, and 93% of the 1754 of a power of ten or more had the right sign. Within one oxidation state, the 2708 changes were off by 120% of their measured mean size, and 93% of the 1736 of a power of ten or more had the right sign. The check of ωB97M-V, whose marks were 2 powers of ten, 50% and 85%, was missed. For the 172 with a ligand that we class, like this one, as binding by two donors, the mean error was +9.8, with a standard deviation of 4.6. For the 51 with this case's charges, the mean error was +10.5, with a standard deviation of 5.4. For the 17 with this ion, the mean error was +11.2, with a standard deviation of 5.1. For the 2 with this ligand, the mean error was +9.5.", "log₁₀ K of binding": {"ωB97M-V": 18.1, "PBE0-D3(BJ)": 19.3, "r²SCAN-D4": 19.9, "LC-ωPBE-D3(BJ)": 18.7, "CCSD(T)": 19.7}, "agreement": "The 5 methods agree in sign, and span 1.8, or 10% of ωB97M-V's value. They share the structures and the model of the water, whose errors aren't in that spread.", "in_another_continuum": {"ωB97M-V in C-PCM": 30.7}}], "free_energy's_parts_kJ_per_mol": {"ωB97M-V energy in a vacuum": -1494.0, "ωB97M-V SMD solvation": 1366.6, "B3LYP-D4 nuclear motion, with spin and symmetry": 24.1, "total with no outer waters": -103.3, "ωB97M-V change to the model with outer waters": 50.4, "total with 12 outer waters": -52.9}, "species": [{"species": "[In(H₂O)₆]³⁺", "spin": "singlet", "coordination_number": 6, "shape": "octahedral", "bonds_to_the_centre": [{"donor": "H₂O", "B3LYP-D4_lengths_Å": [2.191, 2.192, 2.193, 2.193, 2.197, 2.199], "ωB97M-V_bond_orders": [0.33, 0.33, 0.33, 0.33, 0.33, 0.33]}], "ωB97M-V_charges_e": {"In": 1.79, "H₂O, on average": 0.2}, "most_positive_proton": {"on": "O", "ωB97M-V_charge_e": 0.451, "B3LYP-D4_bond_length_Å": 0.974}, "ωB97M-V_levels_eV": {"highest filled": -13.05, "lowest empty": -0.287}, "ωB97M-V_dipole_D": 6.04, "ωB97M-V_SMD_solvation_energy_kJ_per_mol": -1974.4, "CCSD_T1_diagnostic": 0.0109, "B3LYP-D4_zero_point_energy_kJ_per_mol": 389.9, "symmetry_number": 24, "searched": {"relaxations by the learned potential": 264, "constitutions ranked by DFT": 9, "forms that DFT began to relax": 6}, "other_forms": [{"form": "[In(H₂O)₇]³⁺", "spin": "singlet", "shape": "capped trigonal prismatic", "donors": {"H₂O": 7}, "free_energy_above_it_with_no_outer_waters_kJ_per_mol": {"ωB97M-V": 15.3, "PBE0-D3(BJ)": 21.7, "r²SCAN-D4": 11.4, "LC-ωPBE-D3(BJ)": 23.9}}, {"form": "[In(H₂O)₈]³⁺", "spin": "singlet", "shape": "square antiprismatic", "donors": {"H₂O": 8}, "free_energy_above_it_with_no_outer_waters_kJ_per_mol": {"ωB97M-V": 23.5, "PBE0-D3(BJ)": 35.5, "r²SCAN-D4": 18.6, "LC-ωPBE-D3(BJ)": 40.1}}], "forms_compared_with_outer_waters": {"about": "Each is from its own search, and as DFT left it. Their free energies are by ωB97M-V and the learned potential's vibrations, and are unsure by about 10 kJ/mol. ", "forms": [{"form": "[In(H₂O)₆]³⁺", "spin": "singlet", "shape": "octahedral", "donors": {"H₂O": 6}, "free_energy_kJ_per_mol": 0}, {"form": "[In(H₂O)₈]³⁺", "spin": "singlet", "shape": "dodecahedral", "donors": {"H₂O": 8}}]}, "its_clusters_with_outer_waters": [{"hydrogen_bonds_given_to_the_outer_waters": 12, "hydrogen_bonds_taken_from_them": 3, "ωB97M-V_charge_on_them_e": 0.91, "B3LYP-D4_bonds_to_the_centre_Å": {"H₂O": [2.196, 2.199, 2.2, 2.203, 2.204, 2.215]}, "ωB97M-V_chemical_potential_less_that_with_no_outer_waters_kJ_per_mol": -68.6}, {"hydrogen_bonds_given_to_the_outer_waters": 12, "hydrogen_bonds_taken_from_them": 2, "ωB97M-V_charge_on_them_e": 0.98, "B3LYP-D4_bonds_to_the_centre_Å": {"H₂O": [2.168, 2.185, 2.198, 2.198, 2.219, 2.233]}, "ωB97M-V_chemical_potential_less_that_with_no_outer_waters_kJ_per_mol": -74.7}]}, {"species": "C₃H₆NO₂⁻", "spin": "singlet", "most_positive_proton": {"on": "N", "ωB97M-V_charge_e": 0.291, "B3LYP-D4_bond_length_Å": 1.022}, "ωB97M-V_most_negative_donor's_charge_e": -0.79, "ωB97M-V_levels_eV": {"highest filled": -9.095, "lowest empty": 1.22}, "ωB97M-V_dipole_D": 9.44, "ωB97M-V_SMD_solvation_energy_kJ_per_mol": -305.9, "CCSD_T1_diagnostic": 0.0151, "B3LYP-D4_zero_point_energy_kJ_per_mol": 247.6, "symmetry_number": 1, "searched": {"relaxations by the learned potential": 176, "constitutions ranked by DFT": 1, "forms that DFT began to relax": 3}, "its_clusters_with_outer_waters": [{"hydrogen_bonds_given_to_the_outer_waters": 0, "hydrogen_bonds_taken_from_them": 6, "ωB97M-V_charge_on_them_e": -0.46, "ωB97M-V_chemical_potential_less_that_with_no_outer_waters_kJ_per_mol": -16.1}, {"hydrogen_bonds_given_to_the_outer_waters": 0, "hydrogen_bonds_taken_from_them": 7, "ωB97M-V_charge_on_them_e": -0.47, "ωB97M-V_chemical_potential_less_that_with_no_outer_waters_kJ_per_mol": -20.1}, {"hydrogen_bonds_given_to_the_outer_waters": 0, "hydrogen_bonds_taken_from_them": 5, "ωB97M-V_charge_on_them_e": -0.43, "ωB97M-V_chemical_potential_less_that_with_no_outer_waters_kJ_per_mol": -13.7}]}, {"species": "[In(C₃H₇NO₂)(OH)(H₂O)₄]²⁺", "spin": "singlet", "coordination_number": 6, "shape": "octahedral", "opposite_each_other": ["H₂O and H₂O", "H₂O and H₂O", "OH and carboxyl O of C₃H₇NO₂"], "bonds_to_the_centre": [{"donor": "carboxyl O of C₃H₇NO₂", "B3LYP-D4_lengths_Å": [2.161], "ωB97M-V_bond_orders": [0.38]}, {"donor": "OH", "B3LYP-D4_lengths_Å": [2.048], "ωB97M-V_bond_orders": [0.61]}, {"donor": "H₂O", "B3LYP-D4_lengths_Å": [2.234, 2.268, 2.269, 2.272], "ωB97M-V_bond_orders": [0.3, 0.27, 0.27, 0.27]}], "ωB97M-V_charges_e": {"In": 1.64, "C₃H₇NO₂": 0.37, "H₂O, on average": 0.15, "OH": -0.61}, "the_ligands'_movable_protons_are_on": {"amine N": 1}, "most_positive_proton": {"on": "O", "ωB97M-V_charge_e": 0.44, "B3LYP-D4_bond_length_Å": 0.973}, "ωB97M-V_levels_eV": {"highest filled": -10.9, "lowest empty": 0.078}, "ωB97M-V_dipole_D": 18.28, "ωB97M-V_SMD_solvation_energy_kJ_per_mol": -882.9, "CCSD_T1_diagnostic": 0.0134, "B3LYP-D4_zero_point_energy_kJ_per_mol": 582.9, "symmetry_number": 4, "searched": {"relaxations by the learned potential": 220, "constitutions ranked by DFT": 32, "forms that DFT began to relax": 9}, "other_forms": [{"form": "[In(C₃H₆NO₂)(H₂O)₄]²⁺", "spin": "singlet", "shape": "octahedral", "donors": {"amine N of C₃H₆NO₂": 1, "carboxyl O of C₃H₆NO₂": 1, "H₂O": 4}, "free_energy_above_it_with_no_outer_waters_kJ_per_mol": {"ωB97M-V": -4.9, "PBE0-D3(BJ)": -5.2, "r²SCAN-D4": 4.3, "LC-ωPBE-D3(BJ)": -9.7}}, {"form": "[In(C₃H₇NO₂)(OH)(H₂O)₅]²⁺", "spin": "singlet", "shape": "pentagonal bipyramidal", "donors": {"carboxyl O of C₃H₇NO₂": 1, "H₂O": 5, "OH": 1}, "the_ligands'_movable_protons_are_on": {"amine N": 1}, "free_energy_above_it_with_no_outer_waters_kJ_per_mol": {"ωB97M-V": 21.8, "PBE0-D3(BJ)": 27.8, "r²SCAN-D4": 19.7, "LC-ωPBE-D3(BJ)": 30.0}}], "B3LYP-D4_harmonic_wavenumbers_cm⁻¹": "19 38 53 65 68 75 84 94 99 105 111 121 127 134 142 146 153 208 215 232 280 300 318 324 342 352 400 418 444 459 462 528 583 599 609 616 629 640 770 822 841 919 963 974 986 1114 1128 1204 1316 1366 1386 1428 1443 1472 1481 1571 1572 1573 1575 1579 1581 1640 3047 3108 3128 3136 3161 3404 3486 3495 3730 3732 3733 3777 3799 3804 3807 3807", "B3LYP-D4_atoms_Å": "In 0.000 0.000 0.000; N 4.905 -2.385 1.225; C 3.668 -2.543 0.401; C 3.029 -3.904 0.657; C 2.725 -1.374 0.690; O 3.044 -0.521 1.536; O 1.654 -1.390 -0.007; H 4.702 -2.459 2.232; H 5.593 -3.114 0.991; H 3.983 -2.461 -0.650; H 2.161 -4.027 -0.002; H 3.750 -4.706 0.438; H 2.698 -3.990 1.703; O 1.198 1.068 -1.603; O -0.826 -1.289 1.678; O -0.867 -1.472 -1.494; O 1.099 1.236 1.501; O -1.591 1.287 -0.081; H 5.352 -1.470 1.071; H 1.913 0.685 1.695; H 1.820 0.501 -2.089; H 0.664 1.519 -2.279; H -0.440 -2.181 1.722; H -1.790 -1.419 1.651; H -0.216 -2.084 -1.880; H -1.318 -1.057 -2.249; H 0.623 1.349 2.341; H -2.337 0.862 -0.531", "forms_compared_with_outer_waters": {"about": "Each is from its own search, and as DFT left it. Their free energies are by ωB97M-V and B3LYP-D4's vibrations, since the learned potential's were in doubt here.", "forms": [{"form": "[In(C₃H₇NO₂)(OH)(H₂O)₄]²⁺", "spin": "singlet", "shape": "octahedral", "donors": {"carboxyl O of C₃H₇NO₂": 1, "H₂O": 4, "OH": 1}, "the_ligands'_movable_protons_are_on": {"amine N": 1}, "free_energy_kJ_per_mol": 0}, {"form": "[In(C₃H₆NO₂)(H₂O)₄]²⁺", "spin": "singlet", "shape": "octahedral", "donors": {"amine N of C₃H₆NO₂": 1, "carboxyl O of C₃H₆NO₂": 1, "H₂O": 4}, "free_energy_kJ_per_mol": 5}, {"form": "[In(C₃H₇NO₂)(OH)(H₂O)₅]²⁺", "spin": "singlet", "shape": "pentagonal bipyramidal", "donors": {"carboxyl O of C₃H₇NO₂": 1, "H₂O": 5, "OH": 1}, "the_ligands'_movable_protons_are_on": {"amine N": 1}, "free_energy_kJ_per_mol": 21}]}, "its_clusters_with_outer_waters": [{"hydrogen_bonds_given_to_the_outer_waters": 9, "hydrogen_bonds_taken_from_them": 2, "ωB97M-V_charge_on_them_e": 0.55, "B3LYP-D4_bonds_to_the_centre_Å": {"carboxyl O of C₃H₇NO₂": [2.188], "OH": [2.107], "H₂O": [2.218, 2.223, 2.224, 2.225]}, "ωB97M-V_chemical_potential_less_that_with_no_outer_waters_kJ_per_mol": -46.9}], "the_first_cluster's_B3LYP-D4_atoms_Å": "In 0.000 0.000 0.000; N 5.168 -1.615 0.959; C 3.898 -2.197 0.440; C 3.674 -3.606 0.979; C 2.747 -1.259 0.815; O 2.862 -0.526 1.815; O 1.729 -1.340 0.051; H 5.123 -1.467 1.976; H 5.964 -2.234 0.763; H 3.986 -2.218 -0.653; H 2.771 -4.032 0.522; H 4.528 -4.249 0.718; H 3.551 -3.596 2.073; O 1.450 1.464 -0.836; O -1.079 -1.672 0.991; O -0.450 -0.840 -2.011; O 0.571 0.836 1.973; O -1.622 1.333 -0.176; H 5.342 -0.684 0.491; H 1.435 0.386 2.165; H 2.117 1.086 -1.480; H 0.960 2.211 -1.262; H -0.757 -2.573 0.736; H -2.064 -1.662 0.853; H -0.119 -1.771 -2.137; H -1.440 -0.864 -2.107; H -0.079 0.627 2.704; H -2.226 0.978 -0.852; O -0.389 3.341 -1.489; H -0.963 2.672 -1.020; H -0.725 3.374 -2.397; O -3.722 -1.349 0.623; H -3.744 -0.514 1.164; H -4.386 -1.946 0.998; O -3.126 -0.627 -1.962; H -3.471 -0.975 -1.107; H -3.739 -0.932 -2.648; O 5.329 0.724 -0.495; H 5.067 1.497 0.028; H 4.611 0.617 -1.171; O 3.028 -2.246 -2.976; H 2.174 -2.650 -2.697; H 3.074 -2.396 -3.933; O 3.340 0.395 -2.345; H 3.199 -0.556 -2.584; H 3.538 0.866 -3.189; O -1.347 0.446 3.780; H -2.110 0.620 3.167; H -1.447 -0.478 4.054; O 0.569 -3.309 -2.234; H 0.374 -3.704 -1.351; H 0.175 -3.907 -2.887; O -5.092 2.983 2.292; H -5.926 2.816 1.825; H -4.794 3.842 1.951; O -0.144 -4.139 0.289; H 0.558 -4.445 0.886; H -0.819 -4.836 0.314; O -3.234 0.954 1.905; H -3.881 1.688 2.015; H -2.631 1.204 1.144; O 3.909 1.724 -4.692; H 4.571 2.423 -4.572; H 3.135 2.184 -5.056"}], "notes_on_the_results": {"doubts": ["[In(C₃H₇NO₂)(OH)(H₂O)₄]²⁺: In a cluster with outer waters: It has an imaginary wavenumber of 168i cm⁻¹, which was counted as real, so it may not be a minimum."]}, "run_times": ["a search by a learned potential (OrbMol-v2, with a cheap continuum), with single points by B3LYP-D4 in C-PCM water in PySCF, 3 runs (3 to 25 atoms): 18 to 179 s each on 8 vCPUs (AMD EPYC).", "relaxation of the likeliest forms by B3LYP-D4 in C-PCM water, in PySCF, 3 runs (19 to 25 atoms): 99 to 591 s each on 8 vCPUs (AMD EPYC, Intel Xeon).", "a search by a learned potential (OrbMol-v2, with a cheap continuum), with single points and forces by B3LYP-D4 in C-PCM water in PySCF (25 atoms): 411 s on 8 vCPUs (AMD EPYC).", "relaxation of the likeliest forms by B3LYP-D4 in C-PCM water, in PySCF, 2 runs (3 to 12 atoms): 17 to 123 s each on 4 vCPUs (AMD EPYC).", "vibrations by B3LYP-D4 in C-PCM water, in PySCF, 2 runs (3 to 12 atoms): 5 to 163 s each on 4 vCPUs (AMD EPYC, Intel Xeon).", "def2-TZVPD single points in PySCF, in four functionals in SMD water, and in ωB97M-V also in C-PCM and a vacuum, 12 runs (3 to 28 atoms): 11 to 1,469 s each on 4 vCPUs (AMD EPYC, Intel Xeon).", "vibrations by B3LYP-D4 in C-PCM water, in PySCF, 7 runs (19 to 31 atoms): 238 to 1,551 s each on 16 vCPUs (AMD EPYC, Intel Xeon).", "a search of outer waters by a learned potential (OrbMol-v2, with a cheap continuum), 11 runs (48 to 67 atoms): 778 to 1,457 s each on 32 vCPUs (AMD EPYC, Intel Xeon).", "relaxation with outer waters by B3LYP-D4 in C-PCM water, in PySCF, 8 runs (48 to 61 atoms): 625 to 1,469 s each on 16 vCPUs (AMD EPYC, Intel Xeon).", "def2-TZVPD single points in PySCF, in three functionals in SMD water, 5 runs (48 to 55 atoms): 657 to 1,727 s each on 16 vCPUs (AMD EPYC, Intel Xeon).", "def2-TZVPD single points in PySCF, in three functionals in SMD water, 6 runs (61 to 67 atoms): 846 to 1,495 s each on 32 vCPUs (AMD EPYC, Intel Xeon).", "vibrations with outer waters by B3LYP-D4 in C-PCM water, in PySCF, 21 runs (48 to 67 atoms): 1,533 to 3,881 s each on 32 vCPUs (AMD EPYC, Intel Xeon).", "a search by a learned potential (OrbMol-v2, with a cheap continuum), with single points and forces by B3LYP-D4 in C-PCM water in PySCF (31 atoms): 1,274 s on 16 vCPUs (AMD EPYC).", "relaxation of the likeliest forms by B3LYP-D4 in C-PCM water, in PySCF (31 atoms): 1,271 s on 16 vCPUs (AMD EPYC).", "def2-TZVPD single points in PySCF, in four functionals in SMD water, and in ωB97M-V also in C-PCM and a vacuum (31 atoms): 1,068 s on 8 vCPUs (Intel Xeon).", "a search for forms with more bound waters by a learned potential (OrbMol-v2, with a cheap continuum), with single points by B3LYP-D4 in C-PCM water in PySCF (31 atoms): 111 s on 8 vCPUs (AMD EPYC).", "relaxation with outer waters by B3LYP-D4 in C-PCM water, in PySCF, 3 runs (64 to 67 atoms): 949 to 1,245 s each on 32 vCPUs (AMD EPYC, Intel Xeon)."]}